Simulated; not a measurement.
{"formula": "V2Fe", "space_group": "P-3m1", "property": "magnetic moments under pressure", "method": {"name": "r²SCAN, from cells of slightly less and more volume with the shape and atoms relaxed, at 0 K", "program": "dft", "known_error": "In our tests of r²SCAN on three strongly magnetic metals, the net moment's fall with pressure was within 12% of the measured one in two of them, but three times too small in YFe₂, and in 29 crystals whose d ln m/d ln V was 1 or more, another meta-GGA found no magnetic order in half, and typically differed by a factor of two in the rest."}, "notes": ["r²SCAN can give V, Cr or Mn moments that are too large, or that the real metal lacks, and may then make it far too soft. In one test, on ten metals in which a third or more of the atoms were of those elements and had at least 1 μB, three bulk moduli were 24 to 43% below the measured ones, and the rest within 18%.", "The remaining notes are on the crystal's structure and ground state.", "r²SCAN puts the magnetic metals Cr, Fe and Co too low in energy beside many of their compounds, so one that has been made can seem unstable, most of all where that element is among its competing phases.", "r²SCAN can give a metal moments that are too large, or that the real one lacks, and can choose the wrong order."], "structure": {"cell": {"a": 4.167, "c": 5.085}, "sites": [["V", "1a", 0, 0, 0], ["V", "1b", 0, 0, 0.5], ["V", "2d", "1/3", "2/3", 0.1672], ["Fe", "2d", "1/3", "2/3", 0.6689]], "relaxed_in": "r²SCAN", "starting_structure": "a calculated one from the Open Quantum Materials Database"}, "values": {"log_moment_slope_with_log_volume": 3.39, "hydrostatic_bulk_modulus_GPa": 116}, "ground_state": {"method": "r²SCAN", "program": "dft", "energy_above_hull_meV_per_atom": 24, "magnetic_order": "ferrimagnetic"}, "notes_on_the_results": {"notes": ["With 2% less and more volume (steps of 0.02 in ln V), and the shape and atoms relaxed, in the same magnetic order, the pressure changes by +2.39 and −2.24 GPa, which is a bulk modulus of 116 GPa. Each 1% of volume changes a by 0.33% and c by 0.35%.", "The integral of the spin density's size, which is 1.68 μB per atom, changes by −7.03% when squeezed and by +6.51% when stretched, so d ln m/d ln V is 3.39. The net moment changes by −0.008 and −0.001 μB per formula unit."]}, "run_times": {"this_property": ["r²SCAN relaxation in a fixed cell, 5 runs (6 atoms, 1,152 k-points, spin-polarised): from 5 s to 32 s (both of those: 1 step) on 16 vCPUs, summing to 96 s."]}}